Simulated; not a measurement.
{"formula": "Sr2MoO4", "space_group": "Immm", "property": "magnetic ground state among collinear orders", "method": {"name": "r²SCAN+U (U = 2.7 eV on Mo)", "program": "dft", "known_error": "On oxides and halides with a U in our tests, it told rightly whether a magnet has a net moment or is an antiferromagnet in 158 of 184, missed measured ordered moments by 0.3 μB on average, and gave an order to 10 of 11 that really have none."}, "notes": ["The moments are spins alone, and a site's is that within a sphere whose radius is about 0.4 of its atom's shortest bond. That holds only a third to three quarters of a 4d or 5d ion's spin.", "A label such as O1 counts that element's sites, in the structure's order.", "With a U, an order of the d orbitals can distort a crystal far more than it really does."], "caution": "Some of these results are doubtful; see the notes after them.", "values": {"magnetic_order": "antiferromagnetic", "kind_of_order_is_decided_in_this_method": false, "net_moment_μB_per_formula_unit": 0.0, "site_moments_μB": {"Mo": [1.01, -1.01], "O1": [0.09, -0.09], "O3": [0.03, -0.03]}, "list_of_orders": [{"order": "the ground state's order (spins opposed in half of the Mo–Mo pairs at 3.96 Å and half at 7.00 Å)", "energy_meV_per_magnetic_atom": -24}, {"order": "spins opposed in none of the Mo–Mo pairs at 3.96 Å and all at 7.00 Å", "energy_meV_per_magnetic_atom": -1.2}, {"order": "parallel spins", "energy_meV_per_magnetic_atom": 0}, {"order": "spins opposed in all of the Mo–Mo pairs at 3.96 Å and half at 7.00 Å", "energy_meV_per_magnetic_atom": 79}]}, "structure": {"cell": {"a": 3.887, "b": 4.014, "c": 12.824}, "sites": [["Sr", "4i", 0, 0, 0.3517], ["Mo", "2a", 0, 0, 0], ["O", "2b", 0, 0.5, 0.5], ["O", "2d", 0.5, 0, 0.5], ["O", "4i", 0, 0, 0.1632]], "relaxed_in": "r²SCAN+U (U = 2.7 eV on Mo)", "starting_structure": "a calculated one from the Materials Project"}, "measured": ["Measurements find no magnetic order, down to 2 K, by SQUID magnetometry, on a polycrystal (Ikeda et al., arXiv:cond-mat/0009470, 2000)."], "ground_state": {"method": "r²SCAN+U", "program": "dft", "energy_above_hull_meV_per_atom": 6}, "notes_on_the_results": {"notes": ["By their coarse meshes of k-points, the list's energies can be several meV off.", "The crystal's relaxation began in space group I4/mmm with 7 atoms in the primitive cell, and didn't keep that symmetry.", "The magnetic order is undecided, since the states that were compared may fill their orbitals differently. The values are for the one that ends lowest. Spins are parallel out to 3.89 Å, and opposed in all of the Mo–Mo pairs at 4.01 Å and in all at 5.59 Å. The spins form alternating (0 1 −1) layers, 3.8 Å apart. In the usual tetragonal axes of the undistorted crystal, they are (101) layers. The pairs that O bridges at over 140° are Mo–O–Mo at 3.89 Å (180°), all parallel; and Mo–O–Mo at 4.01 Å (180°), all opposed.", "This is the lowest state found from five collinear starts. The list's distances and energies, per Mo, are from rougher runs with fewer k-points, on the structure relaxed from parallel spins. With the two compared states relaxed and with the full k-points, this state lies 62 meV per Mo below parallel spins. The list leaves out the state without moments, which lies at +796.", "This order ends lower than in the list, after a relaxation that strains the crystal by up to 1.8%.", "This order drops a symmetry axis through the Mo ions, whose partly filled d level can then take a filling of its orbitals that parallel spins may have missed. So its difference from parallel spins may not be a coupling of the spins, and the order is in doubt.", "The electrons with a U may settle in several states, and this is the lowest that a search found in this cell. The orbitals with a U have less symmetry than the starting structure, and the atoms were free to follow.", "The crystal comes out as a metal with its U, which suits insulators: a U favours moments, and an order of charges or orbitals that would open a gap can be missed."]}}